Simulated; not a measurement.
{"series": "Monolayers with NH on the site of an atom", "what_changes": "the host", "about": "These values are gathered from the members' own records, and the series may have further members that aren't given here. A pair of members is compared in the methods that have both. The methods disagree on it if two put it in opposite orders, each by more than any stated margin, and it's otherwise too close to tell if one is within that margin. Signs are counted likewise. A percentage is null where the mean size is within the margin. Agreement between methods doesn't show that they're right.", "quantities": [{"quantity": "the neutral defect's formation energy, with every element from its own phase, in eV", "methods_and_checks": ["Plane-wave DFT, of single defects or pairs in free-standing monolayers, in cells of 72 to 252 sites at Γ, with no spin–orbit coupling. Each charge's lowest shape and spin was searched for, and charged cells are corrected to a lone defect. HSE06, r²SCAN+rVV10 and rev-vdW-DF2 are relaxed on their own lattices. The screened hybrid, whose exact exchange follows the sheet's screening, is a single point on HSE06's structure. X_Y is X on a site of Y, v a vacancy, ad an adatom and i an interstitial. The levels missed their lab check, by about 15% of the gap against 12 that were measured on substrates, and ordered those no better than chance. HSE06's type of doping was right in 24 of 26 cases. No formation energy was checked against a measurement."], "members": [{"member": "NH_P in phosphorene", "HSE06": 1.05, "r²SCAN+rVV10": 0.8, "rev-vdW-DF2": 0.79}, {"member": "NH_As in arsenene", "HSE06": 1.54, "r²SCAN+rVV10": 1.29, "rev-vdW-DF2": 1.29}, {"member": "NH_Sb in antimonene", "HSE06": 1.54, "r²SCAN+rVV10": 1.23, "rev-vdW-DF2": 1.13}], "agreement": {"margin": 0.1, "all methods": {"on_each_member's_sign": {"agree": 3, "disagree": 0}, "on_each_pair's_order": {"agree": 2, "disagree": 0, "too_close_to_tell": 1}}, "r²SCAN+rVV10 against HSE06": {"on_each_member's_sign": {"agree": 3, "disagree": 0}, "on_each_pair's_order": {"agree": 2, "disagree": 0, "too_close_to_tell": 1}, "mean_difference": -0.27, "mean_absolute_difference_as_percent_of_the_mean_size": 19.6, "mean_absolute_difference_in_changes_between_members_as_percent_of_their_mean_size": 12.2}, "rev-vdW-DF2 against HSE06": {"on_each_member's_sign": {"agree": 3, "disagree": 0}, "on_each_pair's_order": {"agree": 2, "disagree": 0, "too_close_to_tell": 1}, "mean_difference": -0.307, "mean_absolute_difference_as_percent_of_the_mean_size": 22.3, "mean_absolute_difference_in_changes_between_members_as_percent_of_their_mean_size": 32.7}}}, {"quantity": "the (+1/0) level, in eV above the middle of each method's own gap", "methods_and_checks": ["Plane-wave DFT, of single defects or pairs in free-standing monolayers, in cells of 72 to 252 sites at Γ, with no spin–orbit coupling. Each charge's lowest shape and spin was searched for, and charged cells are corrected to a lone defect. HSE06, r²SCAN+rVV10 and rev-vdW-DF2 are relaxed on their own lattices. The screened hybrid, whose exact exchange follows the sheet's screening, is a single point on HSE06's structure. X_Y is X on a site of Y, v a vacancy, ad an adatom and i an interstitial. The levels missed their lab check, by about 15% of the gap against 12 that were measured on substrates, and ordered those no better than chance. HSE06's type of doping was right in 24 of 26 cases. No formation energy was checked against a measurement."], "members": [{"member": "NH_P in phosphorene", "note": "HSE06's gap is 1.60 eV. In HSE06 at the charge +1 the group has parted, so this level includes breaking its bond.", "HSE06": -0.77, "screened hybrid": -0.81, "r²SCAN+rVV10": -0.82, "rev-vdW-DF2": -0.76}, {"member": "NH_As in arsenene", "note": "HSE06's gap is 2.27 eV.", "HSE06": -0.41, "screened hybrid": -0.49, "r²SCAN+rVV10": -0.45, "rev-vdW-DF2": -0.32}, {"member": "NH_Sb in antimonene", "note": "HSE06's gap is 1.80 eV.", "HSE06": -0.37, "screened hybrid": -0.44, "r²SCAN+rVV10": -0.4, "rev-vdW-DF2": -0.4}], "agreement": {"margin": 0.1, "all methods": {"on_each_member's_sign": {"agree": 3, "disagree": 0}, "on_each_pair's_order": {"agree": 2, "disagree": 0, "too_close_to_tell": 1}}, "screened hybrid against HSE06": {"on_each_member's_sign": {"agree": 3, "disagree": 0}, "on_each_pair's_order": {"agree": 2, "disagree": 0, "too_close_to_tell": 1}, "mean_difference": -0.0633, "mean_absolute_difference_as_percent_of_the_mean_size": 12.3, "mean_absolute_difference_in_changes_between_members_as_percent_of_their_mean_size": 10.0}, "r²SCAN+rVV10 against HSE06": {"on_each_member's_sign": {"agree": 3, "disagree": 0}, "on_each_pair's_order": {"agree": 2, "disagree": 0, "too_close_to_tell": 1}, "mean_difference": -0.04, "mean_absolute_difference_as_percent_of_the_mean_size": 7.7, "mean_absolute_difference_in_changes_between_members_as_percent_of_their_mean_size": 5.0}, "rev-vdW-DF2 against HSE06": {"on_each_member's_sign": {"agree": 3, "disagree": 0}, "on_each_pair's_order": {"agree": 2, "disagree": 0, "too_close_to_tell": 1}, "mean_difference": 0.0233, "mean_absolute_difference_as_percent_of_the_mean_size": 8.4, "mean_absolute_difference_in_changes_between_members_as_percent_of_their_mean_size": 30.0}}}, {"quantity": "the (0/-1) level, in eV above the middle of each method's own gap", "methods_and_checks": ["Plane-wave DFT, of single defects or pairs in free-standing monolayers, in cells of 72 to 252 sites at Γ, with no spin–orbit coupling. Each charge's lowest shape and spin was searched for, and charged cells are corrected to a lone defect. HSE06, r²SCAN+rVV10 and rev-vdW-DF2 are relaxed on their own lattices. The screened hybrid, whose exact exchange follows the sheet's screening, is a single point on HSE06's structure. X_Y is X on a site of Y, v a vacancy, ad an adatom and i an interstitial. The levels missed their lab check, by about 15% of the gap against 12 that were measured on substrates, and ordered those no better than chance. HSE06's type of doping was right in 24 of 26 cases. No formation energy was checked against a measurement."], "members": [{"member": "NH_P in phosphorene", "note": "HSE06's gap is 1.60 eV.", "HSE06": 0.3, "screened hybrid": 0.29, "r²SCAN+rVV10": 0.27, "rev-vdW-DF2": 0.27}, {"member": "NH_As in arsenene", "note": "HSE06's gap is 2.27 eV. At the charge -1, r²SCAN+rVV10 has another shape or spin than HSE06, and rev-vdW-DF2 starts from that.", "HSE06": 0.74, "screened hybrid": 0.77, "r²SCAN+rVV10": 0.67, "rev-vdW-DF2": 0.56}, {"member": "NH_Sb in antimonene", "note": "HSE06's gap is 1.80 eV.", "HSE06": 0.53, "screened hybrid": 0.55, "r²SCAN+rVV10": 0.49, "rev-vdW-DF2": 0.52}], "agreement": {"margin": 0.1, "all methods": {"on_each_member's_sign": {"agree": 3, "disagree": 0}, "on_each_pair's_order": {"agree": 2, "disagree": 0, "too_close_to_tell": 1}}, "screened hybrid against HSE06": {"on_each_member's_sign": {"agree": 3, "disagree": 0}, "on_each_pair's_order": {"agree": 3, "disagree": 0}, "mean_difference": 0.0133, "mean_absolute_difference_as_percent_of_the_mean_size": 3.8, "mean_absolute_difference_in_changes_between_members_as_percent_of_their_mean_size": 9.1}, "r²SCAN+rVV10 against HSE06": {"on_each_member's_sign": {"agree": 3, "disagree": 0}, "on_each_pair's_order": {"agree": 3, "disagree": 0}, "mean_difference": -0.0467, "mean_absolute_difference_as_percent_of_the_mean_size": 8.9, "mean_absolute_difference_in_changes_between_members_as_percent_of_their_mean_size": 9.1}, "rev-vdW-DF2 against HSE06": {"on_each_member's_sign": {"agree": 3, "disagree": 0}, "on_each_pair's_order": {"agree": 2, "disagree": 0, "too_close_to_tell": 1}, "mean_difference": -0.0733, "mean_absolute_difference_as_percent_of_the_mean_size": 14.0, "mean_absolute_difference_in_changes_between_members_as_percent_of_their_mean_size": 38.6}}}]}